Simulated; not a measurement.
{"formula": "YbFe2Al10", "space_group": "Cmcm", "property": "altermagnetism and spin splitting", "method": {"name": "r²SCAN", "program": "dft", "known_error": "Its classing of a given order agreed with a second analysis for all 137 antiferromagnets in our tests, so it is as sure as the calculated order and structure."}, "notes": ["The values leave out spin–orbit coupling.", "The remaining notes are on the crystal's structure and ground state.", "r²SCAN binds trivalent Yb too weakly, by about 0.6 eV for each Yb atom beyond its usual error, and divalent YbCl₂ by 0.4, in our tests against measurement. It also puts Yb's filled 4f levels too high, which narrows the gap of a compound of divalent Yb or closes it.", "r²SCAN can give a metal moments that are too large, or that the real one lacks, and can choose the wrong order."], "caution": "The crystal's structure or ground state is in some doubt; see the notes after the results.", "structure": {"cell": {"a": 8.851, "b": 10.118, "c": 8.897}, "sites": [["Yb", "4c", 0, 0.1216, 0.25], ["Fe", "8d", 0.25, 0.25, 0], ["Al", "8e", 0.2268, 0, 0], ["Al", "8f", 0, 0.1575, 0.5962], ["Al", "8f", 0, 0.3744, 0.0478], ["Al", "8g", 0.1527, 0.6275, 0.25], ["Al", "8g", 0.228, 0.3596, 0.25]], "relaxed_in": "r²SCAN", "starting_structure": "a calculated one from the Materials Project"}, "values": {"is_altermagnet": false, "largest_spin_moment_within_a_sphere_μB": 1.04, "best_other_order_less_best_altermagnet_meV_per_magnetic_atom": -4.9}, "ground_state": {"method": "r²SCAN", "program": "dft", "energy_above_hull_meV_per_atom": 0, "magnetic_order": "antiferromagnetic", "kind_of_order_is_decided_in_this_method": false}, "notes_on_the_results": {"notes": ["In the calculated order, spins are parallel out to 4.43 Å, and opposed in all of the Fe–Fe pairs at 4.45 Å and in all at 5.06 Å. The real crystal's pattern can be another.", "It isn't an altermagnet, since a translation takes one spin's atoms to the other's, which makes the two spins' bands the same at every k-point. Of the orders that were searched, the best altermagnet lies 4.9 meV per Fe higher.", "The remaining notes are on the crystal's structure and ground state.", "The magnetic order is undecided, since the lowest states are too close to rank with confidence.", "Spin–orbit coupling takes the ground state's density of states at the Fermi level from 0.38 to 0.54 per eV per atom. So large a change may come from a sharp peak, and is then unreliable."]}}